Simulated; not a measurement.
{"formula": "Mg30MnAlO32", "space_group": "P4/mmm", "property": "magnetic ground state among collinear orders", "method": {"name": "r²SCAN+U (U = 1.7 eV on Mn)", "program": "dft", "known_error": "On oxides and halides with a U in our tests, it told rightly whether a magnet has a net moment or is an antiferromagnet in 158 of 184, missed measured ordered moments by 0.3 μB on average, and gave an order to 10 of 11 that really have none. Its competing phases and elements may have used any of our builds. Put on one zero, their energies agreed within 0.13 meV per atom in nine of ten, but about one magnetic run in fifty ended in another state."}, "notes": ["The moments are spins alone, and a site's is that within a sphere whose radius is about 0.4 of its atom's shortest bond.", "Moments that are too large can reverse the polarisation's sign, as they do in iron."], "caution": "Some of these results are doubtful; see the notes after them.", "structure": {"cell": {"a": 8.409, "c": 8.436}, "sites": [["Mg", "1a", 0, 0, 0], ["Mg", "1b", 0, 0, 0.5], ["Mg", "2e", 0, 0.5, 0.5], ["Mg", "2f", 0, 0.5, 0], ["Mg", "4j", 0.2506, 0.2506, 0], ["Mg", "4k", 0.2499, 0.2499, 0.5], ["Mg", "8s", 0.2503, 0, 0.2492], ["Mg", "8t", 0.2513, 0.5, 0.2473], ["Mn", "1c", 0.5, 0.5, 0], ["Al", "1d", 0.5, 0.5, 0.5], ["O", "2g", 0, 0, 0.2515], ["O", "2h", 0.5, 0.5, 0.2817], ["O", "4i", 0, 0.5, 0.2544], ["O", "4l", 0.2485, 0, 0], ["O", "4m", 0.2514, 0, 0.5], ["O", "4n", 0.238, 0.5, 0], ["O", "4o", 0.2606, 0.5, 0.5], ["O", "8r", 0.2504, 0.2504, 0.2505]], "relaxed_in": "r²SCAN+U (U = 1.7 eV on Mn)", "starting_structure": "a calculated one from the Materials Project"}, "values": {"magnetic_order": "ferromagnetic", "kind_of_order_is_decided_in_this_method": false, "net_moment_μB_per_formula_unit": 4.02, "magnetisation_T": 0.078, "site_moments_μB": {"Mn": 3.39}, "spin_polarisation_at_fermi_level_percent": -97, "list_of_orders": [{"order": "parallel spins", "energy_meV_per_magnetic_atom": 0}, {"order": "spins opposed in none of the Mn–Mn pairs at 8.41 Å and all at 8.44 Å", "energy_meV_per_magnetic_atom": 0.0}, {"order": "spins opposed in half of the Mn–Mn pairs at 8.41 Å and all at 8.44 Å", "energy_meV_per_magnetic_atom": 0.1}, {"order": "spins opposed in half of the Mn–Mn pairs at 8.41 Å and none at 8.44 Å", "energy_meV_per_magnetic_atom": 0.1}, {"order": "spins opposed in all of the Mn–Mn pairs at 8.41 Å and all at 8.44 Å", "energy_meV_per_magnetic_atom": 0.1}]}, "ground_state": {"method": "r²SCAN+U", "program": "dft", "energy_above_hull_meV_per_atom": 54}, "notes_on_the_results": {"notes": ["By their coarse meshes of k-points, the list's energies can be several meV off.", "The polarisation is averaged over about 0.1 eV, and is negative since it favours the minority spin.", "One spin's valence bands overlap the other's conduction bands, or nearly do, so the crystal isn't a half-metal. For that and for its polarisation, the Fermi level is found with no smearing, since smearing would put it beyond both of those edges.", "The lowest calculated mixture of competing phases rests on the fitted energy of Mn, with which that metal's compounds are usually off by 0.1 eV for each of its atoms, and seldom by over 0.3. Alloys and other metal-rich compounds of Mn are left out in r²SCAN+U, and one of them might lower the mixture.", "The magnetic order is undecided, since the lowest states are too close to rank with confidence. One of them has opposed spins and no net moment, and the values are for another. The spins lie 8.4 Å or more apart and hardly couple, so they would be paramagnetic at all but the lowest temperatures.", "No state is clearly lower than this one, of those found from six collinear starts. The list's distances and energies, per Mn, are from rougher runs with fewer k-points, on the structure relaxed from parallel spins. With the two compared states relaxed and with the full k-points, the best other state lies 0.2 meV per Mn lower. That is so slight that parallel spins are shown by convention. The list leaves out further states, from +0.1 up.", "The electrons with a U may settle in several states, and this is the lowest that a search found in this cell. The orbitals with a U have less symmetry than the starting structure, and the atoms were free to follow.", "In r²SCAN+U, opposed spins were also started from a structure in which octahedra of Mn had been given a Jahn–Teller distortion. Of those three starts, the lowest that still had large spins opposed to each other relaxes to a state that is antiferromagnetic, and lies within 1 meV per Mn of the ground state.", "The ground state's Fermi level lies less than 0.1 eV above a gap of about 1.6 eV, with 1 electron between them for every 64 atoms. A functional without exact exchange, or a high symmetry, can spread out a carrier that the real crystal traps. The minority spin has a gap of 5.53 eV, with the Fermi level within 0.05 eV of its upper edge.", "The crystal comes out as a metal with its U, which suits insulators: a U favours moments, and an order of charges or orbitals that would open a gap can be missed."]}}